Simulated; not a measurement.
{"formula": "TiVRh", "space_group": "Cmmm", "property": "relaxed structure and formation energy", "method": {"name": "r²SCAN", "program": "dft", "known_error": "On magnetic metals in our tests, it missed measured formation enthalpies by 0.08 eV per atom and volumes by 2% on average. Its competing phases and elements may have used any of our builds. Put on one zero, their energies agreed within 0.13 meV per atom in nine of ten, but about one magnetic run in fifty ended in another state."}, "notes": ["A learned potential took the relaxation's first steps, and DFT finished it. No distortion of lower symmetry was looked for, except any that an order of spins or orbitals brings, so the crystal may be unstable against one.", "The hull is built from a list of measured and predicted phases of these elements, in the same method. Most of those were relaxed by a learned potential and then loosely by DFT, which in a few left the potential's cell as it was.", "In our tests the cohesive energies of 22 transition metals missed by 0.4 eV per atom on average, and a compound carries its elements' errors in proportion.", "The states at the Fermi level are averaged over about 0.1 eV.", "A label such as V1 counts that element's sites, in the structure's order.", "The formation energy is relative to ω-Ti (lower in r²SCAN than its usual form), bcc V and fcc Rh.", "Our list of phases has no other structure of this formula, so none was compared."], "caution": "Some of these results are doubtful; see the notes after them.", "structure": {"cell": {"a": 4.202, "b": 13.239, "c": 3.102}, "sites": [["Ti", "4i", 0, 0.3375, 0], ["V", "2a", 0, 0, 0], ["V", "2c", 0.5, 0, 0.5], ["Rh", "4j", 0, 0.1689, 0.5]], "relaxed_in": "r²SCAN", "before_relaxation": {"source": "a calculated one from the Alexandria database", "space_group": "Cmmm", "cell": {"a": 4.238, "b": 13.259, "c": 3.075}, "sites": [["Ti", "4i", 0, 0.3385, 0], ["V", "2a", 0, 0, 0], ["V", "2c", 0.5, 0, 0.5], ["Rh", "4j", 0, 0.1676, 0.5]]}}, "values": {"formation_energy_eV_per_atom": -0.561, "energy_above_hull_meV_per_atom": 16, "cohesive_energy_eV_per_atom": 5.49, "band_gap_eV": 0.0, "states_at_fermi_level_per_eV_per_atom": 0.53, "unenhanced_sommerfeld_coefficient_mJ_per_K2_per_mol_of_atoms": 1.24, "density_g_per_cm3": 7.76, "volume_Å3_per_atom": 14.38, "magnetic_order": "antiferromagnetic", "kind_of_order_is_decided_in_this_method": true, "net_moment_μB_per_formula_unit": 0.0, "dimensions_of_bonding": 3, "is_polar": false, "nearest_neighbours_Å": {"Ti–Rh": 2.61, "V–V": 2.61}, "neighbours": {"Ti": "6 Rh (4 at 2.61 and 2 at 2.72 Å), 4 V (2 at 2.65 and 2 at 3.01 Å) and 4 Ti (2 at 3.10 and 2 at 3.13 Å)", "V1": "6 V (4 at 2.61 and 2 at 3.10 Å), 4 Rh at 2.72 Å and 4 Ti at 3.01 Å", "V2": "6 V (4 at 2.61 and 2 at 3.10 Å), 4 Ti at 2.65 Å and 4 Rh at 3.07 Å", "Rh": "6 Ti (4 at 2.61 and 2 at 2.72 Å), 4 V (2 at 2.72 and 2 at 3.07 Å) and 4 Rh (2 at 3.00 and 2 at 3.10 Å)"}, "lowest_mixture_of_other_formulas": [{"formula": "Ti4VRh3", "space_group": "I4/mmm", "share_of_atoms": 0.667, "formation_energy_eV_per_atom": -0.683, "structure_is_by_analogy": true}, {"formula": "V3Rh", "space_group": "Pm-3n", "share_of_atoms": 0.333, "formation_energy_eV_per_atom": -0.365, "structure_is_from": "the Materials Project"}], "energy_above_that_mixture_meV_per_atom": 16}, "notes_on_the_results": {"notes": ["Only some starts reach its moments, and DFT often gives such a metal moments that the real one lacks, so this one's may not be real."]}, "run_times": {"relaxation_and_ground_state": ["The learned potential PET-OMat, first guess at the structure, which DFT may not use (6 atoms): 7 s on 4 vCPUs (AMD EPYC).", "r²SCAN single point, 3 runs (6 atoms, spin-polarised): from 27 s (96 k-points) to 61 s (384 k-points, light settings) on 4 vCPUs (AMD EPYC), summing to 1.9 min.", "r²SCAN relaxation, 2 runs (6 atoms, 432 k-points): 18 s (5 steps) and 18 s (6 steps) on 4 vCPUs (AMD EPYC).", "r²SCAN relaxation, 2 runs (spin-polarised): 13 s (6 atoms, 432 k-points, 7 steps) and 30 s (12 atoms, 216 k-points, 6 steps) on 16 vCPUs (AMD EPYC).", "r²SCAN single point, 9 runs: from 10 s (6 atoms, 384 k-points, light settings) to 51 s (12 atoms, 192 k-points, spin-polarised, light settings) on 4 vCPUs (AMD EPYC), summing to 4.0 min.", "r²SCAN single point, 4 runs (spin-polarised): from 16 s (12 atoms, 540 k-points) to 25 s (24 atoms, 96 k-points, light settings) on 16 vCPUs (AMD EPYC), summing to 86 s.", "r²SCAN single point with band energies (12 atoms, 540 k-points, bands at 252 k-points, spin-polarised): 30 s on 16 vCPUs (AMD EPYC).", "Together these used 69 vCPU-minutes."]}}